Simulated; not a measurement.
{"formula": "TlTaTeO6", "space_group": "P312", "property": "effective masses", "method": {"name": "r²SCAN without spin–orbit coupling or phonons, as the bare bands' conductivity masses, averaged over each edge's carriers at 300 K", "program": "The DFT code and BoltzTraP2 26.3.1", "known_error": "In our tests against HSE06 with spin–orbit coupling, r²SCAN's mean masses were 8% off for the electrons of 12 semiconductors and 13% off for the holes of nine, which were mostly too light."}, "notes": ["A carrier's mass is the harmonic mean over directions.", "The distance to the next band is the least at one k-point, among the states within 0.1 eV of the edge.", "The remaining notes are on the crystal's structure and ground state.", "The gap in r²SCAN is typically 20 to 30% too narrow, by our tests."], "values": {"electron_mass_mₑ": 0.68, "electron_masses_by_direction_mₑ": {"in the ab plane": 0.5, "along c": 2.5}, "electron_density_of_states_mass_mₑ": 0.77, "effective_density_of_conduction_states_at_300_K_per_cm3": 1.7e+19, "conduction_bottom_at": "A", "distance_to_the_next_conduction_band_eV": 2.39, "hole_mass_mₑ": 0.78, "hole_masses_by_direction_mₑ": {"in the ab plane": 1.4, "along c": 0.42}, "hole_density_of_states_mass_mₑ": 0.89, "effective_density_of_valence_states_at_300_K_per_cm3": 2.1e+19, "valence_top_at": "A", "distance_to_the_next_valence_band_eV": 1.35}, "structure": {"cell": {"a": 5.312, "c": 6.165}, "sites": [["Tl", "1a", 0, 0, 0], ["Ta", "1d", "1/3", "2/3", 0.5], ["Te", "1f", "2/3", "1/3", 0.5], ["O", "6l", 0.3973, 0.0086, 0.6773]], "relaxed_in": "r²SCAN", "starting_structure": "a calculated one from the Alexandria database"}, "ground_state": {"method": "r²SCAN", "program": "dft", "energy_above_hull_meV_per_atom": 87, "magnetic_order": "none"}, "notes_on_the_results": {"notes": ["The remaining notes are on the crystal's structure and ground state.", "The crystal lies 87 meV per atom above another structure of this formula, one built by analogy with a form of TlTaWO₆, in space group Ima2."]}, "run_times": {"this_property": ["r²SCAN single point with band energies, 3 runs (9 atoms, 81 k-points): from 19 s (bands at 55 k-points) to 35 s (bands at 165 k-points) on 4 vCPUs (Intel Xeon), summing to 75 s.", "r²SCAN single point with band energies, 2 runs (9 atoms, 81 k-points, bands at 320 k-points): 7 to 11 s each on 16 vCPUs (AMD EPYC).", "BoltzTraP2, band interpolation and Boltzmann transport (9 atoms, 2 bands, 293 irreducible k-points): 6 s on 4 vCPUs (Intel Xeon).", "Together these used 10 vCPU-minutes."]}}